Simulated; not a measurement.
{"film": "amorphous In–Ga–Zn oxide (In:Ga:Zn = 4:1:1)", "defect": "a proton", "series": "Protons in whole cells of amorphous In–Ga–Zn oxides, from film to film", "method": "Plane-wave PAW DFT in our DFT code, at the one k-point (¼, ¼, ¼) and at the film's own fixed lattice. r²SCAN found the structures, with the middle of a smooth cutoff at 330 eV in the searches and then at 540 eV. HSE06, DD-PBE0 and HISS are single points at those structures, at 510 eV. DD-PBE0 has 1/ε∞ = 0.257 of exact exchange, by the film's calculated ε∞, and HISS is a double range-separated hybrid. An even number of electrons was relaxed without spin, and then tested for a lower magnetic state in r²SCAN, but not in the hybrids. \"HSE06, relaxed\" has each structure converged again in HSE06. The search alone was at the k-point (½, ½, ½). A site is named by the metals about its O in the perfect film. The proton was relaxed from three starts on every O, and from more on the lower ones, with no anneal of the film. The hydride was relaxed in holes throughout the cell, and again about the lowest. A minimum or a hop wasn't kept if its atoms that move over 0.5 Å are 20 or more, and form a chain across the cell, and so join their own images. A glass can relax for good when it's disturbed. So at low or limiting minima the defect was undone and the film relaxed, and any gain of over 0.05 eV was added back there, and at each minimum that is nearer to that film than to the first. That test can miss a gain, so a low site may still owe some of its depth to one. It can also find a gain that a form hadn't taken, which puts that form too high. At −1, H was also searched throughout the cell as a hydroxyl beside two electrons that metals trap, mostly by drawing two metals together as the O between them made way. That search was at (¼, ¼, ¼), and passed over any form whose undoing left the glass itself lower. Each such form has its own correction for images. It had no hops, so how fast it arises is unknown. Hops between those minima were then tried in rounds, the likeliest to carry the flow first, by nudged elastic bands or from guessed saddles, and each saddle was converged and relaxed down both sides. It gets the lesser of their gains, and lies no lower than either. A converged elastic band also joins its own ends, at its top, and a low one that failed to was run longer, with twice the images. A band can step over a narrow saddle or a gain, or pass through a minimum or a hop that spans the cell, and so may join its ends too low. The search paired only minima whose O lie within 3.5 Å in the perfect film, and tried at most two hops between two O. But the film can shift two O together, so a last stage also allowed pairs whose O lie further apart, and any hop that was guessed to be low. It tried those that were likely to lower the way across, in up to six rounds. The long-range barrier is the top of the lowest way that was found from a site to its own periodic image, over the cell's lowest site, without the zero-point energy. The diffusivity D is that of one defect in equilibrium on the whole periodic network, as the mean of three axes. The search aims at the lowest way in any direction, so D is often that of one channel, which repeats from cell to cell. Rates are from harmonic transition-state theory with quantum modes and no thermal expansion, times Skodje and Truhlar's tunnelling factor for a parabolic barrier. A prefactor is one saddle's rate divided by exp(−barrier/kT), so it includes the zero-point energy, which the barrier leaves out. Every method's rate has r²SCAN's prefactor, in which any other mode within 15 cm⁻¹ of zero counts as 15. The modes are the whole cell's, at the search's settings. A site's share of the time includes its vibrations' free energy, and a rate from the lowest site counts only for that site's share. Only the sites and saddles that matter most were converged at 540 eV, and have their own hybrids and modes. The rest keep the search's energies, moved as those moved on average, though a hybrid can reorder them by a few tenths of an eV. A linear fit of ours, of the hybrids' energies to interatomic distances, then picked any further minima of charge +1 that a hybrid might put under the lowest, and up to three of those were converged too. One was passed over if it lay in another relaxed film, or if its own or a neighbour's undoing showed a gain in r²SCAN, or by that fit one of over half its depth in a hybrid. No value is the fit's. It also picked saddles to converge, where their assumed heights made a hybrid's way across seem too low or too high. A step's free energy is never taken as lower than that of either end. Where unconverged minima more than halved D in that way, the weightiest were converged too. A missed hop would make D too low, and a missed deeper site too high. A real film also has rarer and deeper sites than one cell, and other defects that trap, so fewer defects should move more slowly there. A formation energy has the Fermi level at the same method's conduction edge, with the atoms at rest, counts O from ½O₂ and H from ½H₂, and has Kumagai and Oba's correction for a charge's images, as the mean over the cell's converged structures at that charge. The level is the Fermi level at which the lowest forms that were found at the two charges tie, wherever they lie in the cell. It's counted from that edge, so one in the gap is negative. D at the edge is for the Fermi level at the conduction edge, if the proton freely becomes the cell's lowest hydride or, where that was searched, its lowest hydroxyl beside two trapped electrons, which are assumed not to move. It counts H's own three modes in each. A hydride can in fact hop, which may raise it by several decades where the (+1/−1) level is in the gap, while a lower form at −1 would lower it. In, Ga and Zn count as bonded to O within 2.65, 2.35 and 2.5 Å, and to H within 2.45, 2.2 and 2.25. A bond to O is broken or made if it passes that by 0.15 Å on both sides.", "film's_making": "The film is modelled by 7 cubic, periodic and stoichiometric cells of 174 atoms, with no surface and no hydrogen of their own. A learned potential cooled each from a melt, at 10 K/ps from 1,900 to 700 K, at no pressure. 1 more of this film's cells was dropped for beginning to crystallise. r²SCAN relaxed the cells to zero pressure, though a cube keeps a shear stress of about 1 GPa, and aged them: it put a vacancy (neutral, and +2) or a proton at each O, or a hydride beside each metal atom, relaxed, undid that and relaxed again, and kept any form that was over 0.04 eV lower with no O–O or metal–metal bond. A wider search can still find lower ones. A sputtered or ALD film isn't made so, and its structure may differ.", "known_errors": "In six cells of different compositions, r²SCAN's search went on with more starts at every O and about 70% more hops, but within its limits on which minima it pairs. That moved the barrier by at most 0.04 eV (3%), and D at 300 °C by at most 0.4 of a decade. An anneal by a learned potential, of 32 ps at up to 900 K, then led to a deeper site in two, by 0.12 and 0.18 eV (9 and 15% of the barrier, and about a decade in D), or in all six, by up to 0.5, if changes that span the cell count. In 14 cells the lowest site and the two weightiest saddles were converged again in a cell eight times as large, in r²SCAN at the lower cutoff and with no new search. The heights of 27 saddles moved by 0.12 eV (root mean square; 9% of the mean barrier), and by up to 0.3, while 1 didn't converge. None of those cells was of lowered density. Some of a site's depth in a hybrid may be a gain of the film's that r²SCAN lacks. The remaining tests were of single hops in such films. At the full cutoff and with opposite finite differences, 12 hops' r²SCAN prefactors moved by 0.08 of a decade (root mean square; 20%), but the harmonic approximation itself wasn't tested. At the same structures, 31 r²SCAN barriers differed in VASP by 0.05 eV (root mean square; 6%). Against the RPA at the same structures, 36 barriers of defects with H were on average 12% lower in r²SCAN, and 7 to 8% in HSE06 and DD-PBE0, while HISS's scattered by 12%. For 24 of bare vacancies, the root mean square difference was 5% in HSE06 and DD-PBE0, 10% in r²SCAN and 14% in HISS.", "lab_check": "For H⁺ in crystalline In₂O₃, HSE06's diffusivity at 450 °C was 6 times the measured one, within our bar of 30 times, but its activation energy was 44% (0.21 eV) too high, which misses our bar of 25%. In amorphous InGaZnO₄, HSE06's diffusivity (a geometric mean of eight cells) was off from four measured ones by a factor of 12 (from the logarithms' root mean square), within the bar of 30, being about 12 times too low at 100 °C and 19 times too high at 400. Its activation energy was 54% (0.44 eV) over the slope through those four, which misses the bar of 25%, and the other methods' were 46 to 68% over. The search was widened after the first comparison, in which HSE06 had a factor of 14 and 61%. The four are from one study, by way of a later paper's figure, of films rich in H whose ratio we took to be 1:1:1, and don't lie on one line: deuterium's slope up to 200 °C is 0.89 eV, and H's from 300 °C is 1.29. In crystalline ZnO, where we set no bar as measured slopes disagree, HSE06's diffusivity at 300 °C was about 85 times two measured ones, which traps may lower. Models of films' anneals and transistors' drift that were built on like calculations have missed their tests against measurements.", "cell": {"name": "cell 6", "atoms": "In48 Ga12 Zn12 O102", "side_Å": 13.17, "film's_density_g/cm³": 6.37, "defects_per_cm³": "4e+20"}, "search": "456 relaxations and 387 tried hops (27 of them in the last stage) gave 374 minima and 304 saddles that were kept. Of those, 4 sites and 16 tops were converged at 540 eV and kept, which in r²SCAN at 300 °C have 99% of the defect's time and 66% of the resistance. The main ones are given.", "lowest_sites": [{"site": "O 157 (In2Zn)", "hydrogen": [{"nearest_O_Å": 1.004, "next_O_Å": 1.64, "between_those_O_Å": 2.63, "nearest_O's_metals": "Zn at 1.99 Å (4 O), In at 2.11 Å (5 O)", "Bader_charge_e": 0.63}], "film's_change": {"furthest_move": "In by 1.62 Å", "move_over_0.5_Å": "2 In and 1 O", "bonds_broken": "4 In–O", "bonds_made": "3 In–O"}, "over_the_lowest_eV": {"r²SCAN": 0.0, "HSE06": 0.0, "DD-PBE0": 0.0, "HISS": 0.0, "HSE06, relaxed": 0.0}, "share_of_the_defect's_time_in_r²SCAN": {"100 °C": "49%", "400 °C": "22%"}}, {"site": "O 130 (In2Ga)", "hydrogen": [{"nearest_O_Å": 0.986, "next_O_Å": 1.74, "between_those_O_Å": 2.71, "nearest_O's_metals": "Ga at 2.12 Å (5 O), In at 2.19 Å (6 O), In at 2.29 Å (6 O)", "Bader_charge_e": 0.63}], "film's_change": {"furthest_move": "O by 1.11 Å", "move_over_0.5_Å": "9 O, 2 In, 1 Zn and 1 Ga", "bonds_broken": "6 In–O, 2 Ga–O and 1 Zn–O", "bonds_made": "4 In–O, 1 Ga–O and 1 Zn–O"}, "over_the_lowest_eV": {"r²SCAN": 0.04, "HSE06": 0.27, "DD-PBE0": 0.28, "HISS": 0.46, "HSE06, relaxed": 0.26}, "share_of_the_defect's_time_in_r²SCAN": {"100 °C": "28%", "400 °C": "17%"}}, {"site": "O 123 (In3)", "hydrogen": [{"nearest_O_Å": 1.014, "next_O_Å": 1.5, "between_those_O_Å": 2.49, "nearest_O's_metals": "In at 2.04 Å (5 O), In at 2.16 Å (6 O)", "Bader_charge_e": 0.64}], "film's_change": {"furthest_move": "In by 0.57 Å", "move_over_0.5_Å": "1 In", "bonds_broken": "1 In–O"}, "over_the_lowest_eV": {"r²SCAN": 0.15, "HSE06": 0.34, "DD-PBE0": 0.35, "HISS": 0.55, "HSE06, relaxed": 0.31}, "share_of_the_defect's_time_in_r²SCAN": {"100 °C": "20%", "400 °C": "40%"}}], "lowest_way_across_in_r²SCAN": {"steps": 19, "sites": "O 101 (In3Ga), O 123 (In3), O 160 (In2Zn), O 163 (InGaZn2), O 152 (InZn2), O 127 (In3), O 170 (In3), O 122 (In2Zn), O 157 (In2Zn), O 101 (In3Ga)"}, "limiting_steps": [{"step": "the proton turns on its O", "top": "a saddle", "sites": ["In3Zn"], "H_moves_Å": 2.7, "film's_change": {"furthest_move": "O by 1.06 Å", "move_over_0.5_Å": "1 O", "bonds_broken": "2 In–O", "bonds_made": "1 In–O"}, "hydrogen": [{"nearest_O_Å": 0.973, "next_O_Å": 1.89, "between_those_O_Å": 2.84, "nearest_O's_metals": "Zn at 1.89 Å (4 O), In at 2.11 Å (5 O)", "Bader_charge_e": 0.59}], "atoms_within_3.5_Å_of_the_moving_H_xyz": "H 0.00 0.00 0.00; O -0.28 -0.11 -0.92; O 0.76 -0.26 1.71; In 2.32 0.55 0.17; Zn -2.17 -0.18 -1.09; O -1.11 2.37 0.08; In -0.99 -1.34 2.03; In 0.76 -0.69 -2.67; O 2.42 -1.54 -0.01; O 1.70 2.23 1.30; O 2.53 0.19 -2.12; O -3.30 0.35 0.38; Zn -2.32 1.87 1.53; O -1.57 0.56 2.92", "imaginary_wavenumber_cm⁻¹": 250, "over_the_lowest_site_eV": {"r²SCAN": 1.45, "HSE06": 1.71, "DD-PBE0": 1.72, "HISS": 2.05, "HSE06, relaxed": 1.66}, "prefactor_from_r²SCAN's_lowest_site_THz": {"100 °C": 2100.0, "200 °C": 1600.0, "300 °C": 1400.0, "400 °C": 1300.0}, "share_of_the_network's_resistance_in_r²SCAN": {"100 °C": "31%", "400 °C": "9%"}}, {"step": "the proton moves to another O, with its O–H bond whole at the top", "top": "a saddle", "sites": ["In3", "In2Zn"], "H_moves_Å": 2.78, "film's_change": {"furthest_move": "In by 0.62 Å", "move_over_0.5_Å": "1 In and 1 O", "bonds_made": "1 In–O"}, "hydrogen": [{"nearest_O_Å": 0.97, "next_O_Å": 2.14, "between_those_O_Å": 2.89, "nearest_O's_metals": "Zn at 1.92 Å (4 O), In at 2.27 Å (6 O), In at 2.32 Å (6 O)", "Bader_charge_e": 0.59}], "atoms_within_3.5_Å_of_the_moving_H_xyz": "H 0.00 0.00 0.00; O 0.47 0.55 0.65; O -1.97 -0.82 -0.07; Zn 2.20 -0.19 0.24; In -1.77 1.15 0.71; O -0.94 1.47 -1.43; O 2.17 -2.02 -0.68; O -0.97 -1.25 2.73; In 0.90 1.99 2.35; Ga -2.33 -0.97 -1.98; O 2.32 -1.27 1.91; In -1.50 -2.63 1.33; In -0.03 1.13 -3.25", "imaginary_wavenumber_cm⁻¹": 575, "over_the_lowest_site_eV": {"r²SCAN": 1.4, "HSE06": 1.67, "DD-PBE0": 1.69, "HISS": 1.98, "HSE06, relaxed": 1.67}, "prefactor_from_r²SCAN's_lowest_site_THz": {"100 °C": 1100.0, "200 °C": 790.0, "300 °C": 700.0, "400 °C": 660.0}, "share_of_the_network's_resistance_in_r²SCAN": {"100 °C": "23%", "400 °C": "18%"}, "sets_the_barrier_in": ["HSE06", "DD-PBE0", "HISS", "HSE06, relaxed"]}, {"step": "the proton turns on its O", "top": "a saddle", "sites": ["In2Ga"], "H_moves_Å": 2.45, "film's_change": {"furthest_move": "O by 0.53 Å", "move_over_0.5_Å": "1 O"}, "hydrogen": [{"nearest_O_Å": 0.964, "next_O_Å": 2.29, "between_those_O_Å": 3.02, "nearest_O's_metals": "In at 2.07 Å (5 O), In at 2.15 Å (5 O)", "Bader_charge_e": 0.55}], "atoms_within_3.5_Å_of_the_moving_H_xyz": "H 0.00 0.00 0.00; O 0.30 0.86 0.32; Ga -0.97 -1.73 1.02; O 0.71 -2.14 0.40; O -2.11 -0.92 -0.21; In 1.18 1.48 -1.54; In -1.14 1.53 1.64; O -0.85 -0.52 2.49; O -0.34 -1.13 -2.53; O -0.80 1.93 -2.09; O 2.30 -0.38 -1.87; In 1.21 -2.26 -1.80; O 3.18 -0.07 1.33", "imaginary_wavenumber_cm⁻¹": 514, "over_the_lowest_site_eV": {"r²SCAN": 1.53, "HSE06": 1.82, "DD-PBE0": 1.83, "HISS": 2.17, "HSE06, relaxed": 1.79}, "prefactor_from_r²SCAN's_lowest_site_THz": {"100 °C": 1300.0, "200 °C": 970.0, "300 °C": 870.0, "400 °C": 840.0}, "share_of_the_network's_resistance_in_r²SCAN": {"100 °C": "6%", "400 °C": "14%"}}, {"step": "the proton turns on its O", "top": "a saddle", "sites": ["In3Ga"], "H_moves_Å": 2.33, "film's_change": {"furthest_move": "O by 0.44 Å", "bonds_made": "1 In–O"}, "hydrogen": [{"nearest_O_Å": 0.961, "next_O_Å": 2.51, "between_those_O_Å": 2.9, "nearest_O's_metals": "Ga at 1.97 Å (5 O), In at 2.19 Å (5 O)", "Bader_charge_e": 0.52}], "atoms_within_3.5_Å_of_the_moving_H_xyz": "H 0.00 0.00 0.00; O 0.16 -0.95 -0.02; Ga 0.56 -1.32 1.88; In -1.69 1.77 0.12; O 0.23 0.72 -2.39; In 1.27 -1.07 -1.90; O -1.82 0.46 1.76; O 1.57 0.29 2.06; O -2.57 0.77 -1.34; O 3.00 -0.58 -0.95; In 3.06 0.65 0.70; O 2.13 2.51 0.23; O -1.16 -2.08 2.28; In -1.56 -0.10 -2.91", "imaginary_wavenumber_cm⁻¹": 241, "over_the_lowest_site_eV": {"r²SCAN": 1.44, "HSE06": 1.61, "DD-PBE0": 1.62, "HISS": 1.8, "HSE06, relaxed": 1.6}, "prefactor_from_r²SCAN's_lowest_site_THz": {"100 °C": 160.0, "200 °C": 150.0, "300 °C": 150.0, "400 °C": 150.0}, "share_of_the_network's_resistance_in_r²SCAN": {"100 °C": "5%", "400 °C": "4%"}, "sets_the_barrier_in": ["r²SCAN"]}], "long-range_barrier_eV": {"r²SCAN": 1.44, "HSE06": 1.67, "DD-PBE0": 1.69, "HISS": 1.98, "HSE06, relaxed": 1.67}, "its_range_across_methods": {"eV": 0.54, "percent_of_their_mean": 32}, "that_barrier_plus_the_lowest_site's_formation_energy_eV": {"r²SCAN": -0.32, "HSE06": -0.17, "DD-PBE0": 0.16, "HISS": 0.24, "HSE06, relaxed": -0.08}, "level_(+1/−1)_between_the_lowest_forms,_with_H⁻_alone_at_−1,_from_the_conduction_edge_eV": {"r²SCAN": 1.4, "HSE06": 1.34, "DD-PBE0": 1.01, "HISS": 1.05, "HSE06, relaxed": 1.27}, "that_level_with_the_lower_of_H⁻_and_a_hydroxyl_beside_two_trapped_electrons_eV": {"r²SCAN": 0.74, "HSE06": 0.61, "DD-PBE0": 0.3, "HISS": 0.37, "HSE06, relaxed": 0.54}, "methods_agree_on_that_one's_sign": true, "note_on_it": "In r²SCAN it rests on a shallow trap, whose electrons the band may take in a larger cell.", "diffusivity": {"100 °C": {"log10_of_D_in_cm²/s": {"r²SCAN": -18.5, "HSE06": -21.5, "DD-PBE0": -21.7, "HISS": -25.3, "HSE06, relaxed": -21.0}, "range_in_decades": 6.8, "log10_of_D_at_the_edge": "the same", "proton's_over_deuteron's_in_r²SCAN": 1.5}, "200 °C": {"log10_of_D_in_cm²/s": {"r²SCAN": -14.7, "HSE06": -16.8, "DD-PBE0": -17.0, "HISS": -19.9, "HSE06, relaxed": -16.5}, "range_in_decades": 5.2, "log10_of_D_at_the_edge": "the same", "proton's_over_deuteron's_in_r²SCAN": 1.4}, "300 °C": {"log10_of_D_in_cm²/s": {"r²SCAN": -12.2, "HSE06": -13.8, "DD-PBE0": -13.9, "HISS": -16.3, "HSE06, relaxed": -13.5}, "range_in_decades": 4.1, "log10_of_D_at_the_edge": "the same", "proton's_over_deuteron's_in_r²SCAN": 1.4}, "400 °C": {"log10_of_D_in_cm²/s": {"r²SCAN": -10.5, "HSE06": -11.7, "DD-PBE0": -11.8, "HISS": -13.8, "HSE06, relaxed": -11.5}, "range_in_decades": 3.3, "log10_of_D_at_the_edge": "the same", "proton's_over_deuteron's_in_r²SCAN": 1.4}}, "Arrhenius_fit_of_D": {"activation_energy_eV": {"r²SCAN": 1.34, "HSE06": 1.63, "DD-PBE0": 1.64, "HISS": 1.92, "HSE06, relaxed": 1.58}, "log10_of_D0_in_cm²/s": {"r²SCAN": -0.4, "HSE06": 0.5, "DD-PBE0": 0.5, "HISS": 0.6, "HSE06, relaxed": 0.4}}, "notes": ["The defect was undone at 52 minima of charge +1, and the film gained under 0.05 eV at each.", "At 1 of these sites and saddles the modes failed, or didn't suit a minimum or a saddle, so the others' stand in.", "The last stage ended with some hops still worth trying."], "run_times": ["rough r²SCAN relaxations of a search, in our DFT code, 54 runs (174 atoms): 48 to 252 s each on 4 vCPUs (AMD EPYC).", "rough r²SCAN searches for saddles, from guesses or nudged elastic bands, with their descents, in our DFT code, 120 runs (175 atoms): 715 to 5,594 s each on 4 vCPUs (AMD EPYC, Intel Xeon).", "rough r²SCAN nudged elastic bands with twice the images, and their saddles and descents, in our DFT code, 2 runs (175 atoms): 1,089 to 1,112 s each on 8 vCPUs (AMD EPYC).", "rough r²SCAN searches for saddles, from guesses or nudged elastic bands, with their descents, in our DFT code, 27 runs (175 atoms): 69 to 919 s each on 8 vCPUs (AMD EPYC, Intel Xeon).", "rough r²SCAN relaxations of a search, in our DFT code, 4 runs (174 atoms): 37 to 82 s each on 8 vCPUs (AMD EPYC).", "r²SCAN relaxation and single point, in our DFT code, 4 runs (175 atoms): 12 to 22 s each on one H200.", "single points in HSE06, DD-PBE0, HISS, with the search for lower states, in our DFT code, 14 runs (175 atoms): 39 to 65 s each on one H200.", "HSE06 relaxation and single point, in our DFT code, 4 runs (175 atoms): 23 to 29 s each on one H200.", "the whole cell's rough r²SCAN force constants, by finite differences, in our DFT code, 14 runs (175 atoms): 146 to 203 s each on one H200.", "r²SCAN saddle search and single point, in our DFT code, 10 runs (175 atoms): 16 to 21 s each on one H200.", "HSE06 saddle search and single point, in our DFT code, 10 runs (175 atoms): 31 to 64 s each on one H200.", "the molecule H₂ in each method, in our DFT code (2 atoms): 136 s on one H200.", "r²SCAN saddle search and single point, in our DFT code, 6 runs (175 atoms): 247 to 401 s each on 8 vCPUs (AMD EPYC, Intel Xeon).", "single points in HSE06, DD-PBE0, HISS, with the search for lower states, in our DFT code, 6 runs (175 atoms): 41 to 48 s each on one H100.", "HSE06 saddle search and single point, in our DFT code, 6 runs (175 atoms): 33 to 81 s each on one H100.", "the whole cell's rough r²SCAN force constants, by finite differences, in our DFT code, 6 runs (175 atoms): 161 to 191 s each on one H100."]}